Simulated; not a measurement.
{"formula": "Ge2Ta2O7", "space_group": "Cmc2_1", "property": "Seebeck coefficient against doping and temperature", "of": {"carriers": "holes"}, "method": {"name": "Boltzmann equation at a constant relaxation time, on r²SCAN's bands with spin–orbit coupling", "program": "The DFT code and BoltzTraP2 26.3.1", "known_error": "In our only tests with gaps over 1 eV in r²SCAN, on three oxides and TiCoSb, whose gaps reach 2.2 eV, it fell short of all 14 measured coefficients, typically by a third. Our checks add no k-points between the lines that a note describes, so a value can occasionally be off by several times what they show, above all where many bands cross near an edge, as in a supercell."}, "notes": ["Each mass is that of one parabolic band with as many holes and the same conductivity or Seebeck coefficient.", "While one sign of carrier conducts, the coefficient depends on how the relaxation time changes with energy, and not on its length. The second set of values has scattering in proportion to the density of states, which in doped crystals missed measurements by more, nearly always falling short, and sometimes had the wrong sign.", "Doping only moves the Fermi level in the static crystal's bands, which is crude at 10²¹ per cm³. Phonon drag and polarons are left out, and whether the crystal can be so doped or so heated isn't calculated.", "The remaining notes are on the crystal's structure and ground state.", "The gap in r²SCAN is typically 20 to 30% too narrow, by our tests."], "caution": "Some of these results are doubtful; see the notes after them.", "values": {"net_doping_per_cm3": [1e+18, 1e+19, 1e+20, 1e+21], "seebeck_coefficient_microvolt_per_K": {"300 K": [600, 401, 204, 59], "600 K": [685, 487, 291, 132], "900 K": [750, 552, 355, 177]}, "seebeck_coefficient_with_scattering_by_density_of_states_microvolt_per_K": {"300 K": [587, 388, 190, -3], "600 K": [639, 440, 242, 50], "900 K": [684, 485, 287, 99]}, "seebeck_coefficient_by_axis_microvolt_per_K": {"a": {"300 K": [602, 404, 207, 66], "600 K": [687, 489, 293, 128], "900 K": [742, 544, 348, 164]}, "b": {"300 K": [600, 402, 207, 95], "600 K": [721, 523, 330, 182], "900 K": [797, 599, 403, 222]}, "c": {"300 K": [594, 396, 197, 29], "600 K": [674, 476, 281, 136], "900 K": [761, 563, 368, 205]}}, "conductivity_over_relaxation_time_1e18_per_ohm_m_s": {"300 K": [0.011, 0.11, 1.1, 8.1], "600 K": [0.0092, 0.092, 0.9, 7.2], "900 K": [0.0073, 0.073, 0.72, 6.2]}, "conductivity_over_relaxation_time_by_axis_1e18_per_ohm_m_s": {"a": {"300 K": [0.023, 0.23, 2.3, 18], "600 K": [0.019, 0.19, 1.9, 16], "900 K": [0.015, 0.15, 1.5, 13]}, "b": {"300 K": [0.001, 0.01, 0.097, 0.87], "600 K": [0.00094, 0.0094, 0.094, 0.93], "900 K": [0.00092, 0.0092, 0.092, 0.92]}, "c": {"300 K": [0.0093, 0.093, 0.91, 5.2], "600 K": [0.0071, 0.071, 0.69, 5.0], "900 K": [0.0057, 0.056, 0.55, 4.8]}}, "fermi_level_below_the_valence_band_top_eV": {"300 K": [-0.13, -0.07, 0.0, 0.14], "600 K": [-0.3, -0.18, -0.06, 0.11], "900 K": [-0.51, -0.33, -0.15, 0.06]}, "conductivity_mass_in_electron_masses": {"300 K": [2.5, 2.5, 2.6, 3.5], "600 K": [3.1, 3.1, 3.1, 3.9], "900 K": [3.8, 3.9, 3.9, 4.5]}, "seebeck_mass_in_electron_masses": {"300 K": [2.3, 2.3, 2.1, 2.0], "600 K": [2.2, 2.2, 2.2, 2.6], "900 K": [2.4, 2.4, 2.4, 2.6]}, "highest_power_factor_over_relaxation_time_1e10_W_per_m_K2_s": {"300 K": 4.7, "600 K": 13, "900 K": 20}, "doping_at_that_power_factor_per_cm3": {"300 K": 1e+20, "600 K": 1e+21, "900 K": 1e+21}, "seebeck_coefficient_at_that_power_factor_microvolt_per_K": {"300 K": 172, "600 K": 132, "900 K": 177}, "gap_of_these_bands_eV": 2.25}, "structure": {"cell": {"a": 3.907, "b": 26.117, "c": 5.691}, "sites": [["Ge", "4a", 0, 0.0672, 0], ["Ge", "4a", 0, 0.2116, 0.3516], ["Ta", "4a", 0, 0.3374, 0.4053], ["Ta", "4a", 0, 0.4449, 0.9353], ["O", "4a", 0, 0.0577, 0.3508], ["O", "4a", 0, 0.1495, 0.9347], ["O", "4a", 0, 0.2768, 0.2201], ["O", "4a", 0, 0.2981, 0.6849], ["O", "4a", 0, 0.3863, 0.1219], ["O", "4a", 0, 0.4059, 0.603], ["O", "4a", 0, 0.494, 0.1676]], "relaxed_in": "r²SCAN", "starting_structure": "a calculated one from the Alexandria database"}, "ground_state": {"method": "r²SCAN", "program": "dft", "energy_above_hull_meV_per_atom": 160, "magnetic_order": "none"}, "notes_on_the_results": {"notes": ["The bands have a gap of 2.25 eV, against a gap of 2.27 eV without spin–orbit coupling.", "The sums count the calculated bands' states within 1.2 eV of the band edges, with BoltzTraP2's limit on the Fermi function's argument (fd._FD_XMAX) set to 60. For the second set, our script finds the mean squared velocity at each energy in bins of 0.005 meV, on up to eight randomly shifted k-meshes.", "BoltzTraP2 interpolated the bands from 616 k-points that symmetry leaves distinct, and misses further points near the edges by about 1 meV. The crystal's lattice planes lie up to 13.1 Å apart, so each k-point near a band edge was put on a line of 16 across the zone, at right angles to those planes. As a check, the sums were repeated with lines of half as many, and with a Fourier series that is smoother from one line to the next, each time with other random shifts. That changes the given tables of Seebeck coefficients and conductivities by 2% or less, with a coefficient's size taken as at least 86 μV/K and at most 500.", "The values without an axis are for grains of all orientations side by side. It can conduct under 5% as well along b as it does at best, so the coefficient there is of little use.", "The highest power factor is sought among the dopings of 10¹⁷ to 10²¹ per cm³ that give the coefficient the carriers' own sign, and leave the Fermi level within 0.5 eV of the gap. At 600 and 900 K it is still rising at one of those limits."]}, "run_times": {"this_property": ["r²SCAN+SOC single point with band energies, 3 runs (22 atoms, 40 k-points): from 27 s (bands at 43 k-points) to 2.1 min (bands at 112 k-points) on 16 vCPUs, summing to 3.3 min.", "r²SCAN+SOC single point with band energies, 3 runs (22 atoms, 40 k-points, bands at 163 k-points): 2.3 to 4.0 min each on 16 vCPUs (Intel Xeon), summing to 8.7 min.", "BoltzTraP2, band interpolation and Boltzmann transport, 3 runs (22 atoms, 16 bands): from 18 s (338 irreducible k-points) to 28 s (616 irreducible k-points) on 4 vCPUs (AMD EPYC), summing to 67 s.", "Together these used 3.3 vCPU-hours."]}}